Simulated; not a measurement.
{"material": "amorphous B₅₇Mg₁₉Al₁₈Si₆ oxide", "nominal_atomic_percent": {"Al": 7.39, "B": 23.41, "Mg": 7.8, "O": 58.93, "Si": 2.46}, "how_its_cells_were_made": "The learned potential PET-MAD-S 1.6 cooled 6 melts of about 100 atoms (starting temperature 2700 to 3500 K) at 74 to 95 K/ps, with its pressure corrected to DFT's, to 45% of their starting temperature, and then to 300 K in a few ps. VASP, in r²SCAN+rVV10 without spin, then relaxed each glass's atoms and volume at 0 K. Springs kept the hot anions from pairing. So fast a quench leaves more disorder than a real glass has, and the composition may really crystallise or unmix.", "cell": "Number 3 of 6. One cell's values scatter about the glass's.", "atoms_in_the_cell": {"Al": 8, "B": 24, "Mg": 8, "O": 60, "Si": 2}, "structure": {"method": "A learned potential's quench, last relaxed in r²SCAN+rVV10 by our DFT code.", "cubic_cell_side_angstrom": 10.325, "positions_angstrom": {"Al": [[7.38, 7.56, 3.27], [9.56, 4.15, 1.42], [1.67, 6.03, 2.44], [8.93, 7.37, 7.84], [5.75, 4.27, 4.76], [8.93, 0.67, 5.96], [4.08, 5.81, 7.17], [7.45, 2.78, 9.81]], "B": [[6.52, 8.19, 0.71], [2.69, 7.81, 4.64], [9.46, 8.66, 10.19], [5.02, 7.74, 9.08], [6.54, 1.01, 7.5], [5.0, 7.04, 5.01], [9.5, 10.03, 8.13], [4.06, 0.49, 2.79], [10.2, 9.37, 2.15], [7.29, 4.3, 2.55], [4.01, 4.43, 9.59], [0.69, 9.28, 4.45], [8.17, 3.14, 4.57], [9.66, 5.76, 3.78], [2.66, 2.23, 9.85], [1.9, 4.64, 6.34], [1.34, 6.62, 7.82], [7.91, 4.82, 8.22], [4.06, 0.71, 8.22], [2.57, 0.19, 0.91], [5.97, 1.74, 1.73], [7.15, 10.01, 2.19], [1.7, 3.34, 2.77], [1.19, 5.84, 10.25]], "Mg": [[0.07, 1.57, 3.54], [0.16, 1.34, 0.25], [4.34, 3.79, 1.61], [3.72, 10.04, 5.82], [6.54, 5.75, 0.26], [1.29, 1.84, 7.25], [0.35, 3.94, 8.84], [9.46, 4.97, 6.39]], "O": [[4.72, 2.89, 4.71], [3.29, 10.02, 1.93], [4.11, 4.46, 8.23], [10.3, 0.38, 2.01], [10.29, 10.32, 4.93], [7.84, 6.02, 7.51], [8.18, 3.45, 3.21], [6.23, 7.67, 9.76], [8.52, 6.5, 3.98], [7.0, 1.59, 8.62], [0.37, 8.7, 3.26], [5.16, 0.58, 7.41], [4.99, 5.72, 5.57], [9.9, 0.86, 7.48], [3.09, 10.05, 7.87], [9.06, 2.74, 0.26], [0.98, 3.86, 6.93], [1.39, 2.25, 9.13], [7.05, 4.45, 9.21], [3.81, 1.58, 9.18], [4.22, 0.2, 4.05], [7.86, 4.84, 1.46], [9.71, 8.55, 1.18], [1.86, 8.86, 5.09], [9.67, 9.92, 9.51], [10.23, 5.69, 2.51], [8.92, 3.96, 7.95], [2.75, 4.17, 5.41], [6.66, 9.52, 0.95], [4.86, 7.17, 7.88], [8.95, 9.08, 7.32], [0.04, 6.58, 7.25], [2.75, 1.53, 6.04], [2.13, 2.34, 3.68], [4.7, 5.17, 0.18], [3.9, 7.86, 5.35], [2.51, 4.4, 2.5], [5.97, 7.47, 4.27], [9.02, 7.58, 9.55], [3.16, 3.53, 10.25], [4.04, 8.44, 9.7], [10.24, 5.01, 4.71], [6.01, 4.54, 3.0], [0.19, 4.92, 0.17], [2.29, 5.96, 6.76], [1.73, 7.96, 8.18], [6.96, 1.02, 2.35], [6.74, 7.23, 1.64], [0.45, 3.1, 2.3], [7.34, 3.82, 5.39], [1.55, 5.72, 8.92], [7.77, 9.27, 3.11], [7.26, 0.7, 6.39], [9.07, 2.17, 4.94], [6.2, 2.7, 0.81], [1.96, 9.72, 10.27], [1.83, 6.61, 0.81], [4.66, 1.64, 2.14], [2.45, 6.92, 3.71], [2.31, 1.53, 0.81]], "Si": [[2.65, 8.93, 9.03], [3.17, 2.65, 4.97]]}}, "density": {"method": "The volume that VASP's r²SCAN+rVV10 gave after the learned potential's quench.", "known_error": "It was 4% from the measured density (root mean square) in 45 oxide glasses and dense films.", "g_per_cm3": 2.54}, "thermal_conductivity": {"method": "Calculated by the harmonic theory of Allen and Feldman, in r²SCAN+rVV10 without spin, by our plane-wave PAW DFT code. That relaxed the cell's atoms again at its volume, to 0.003 eV/Å, and found its force constants by perturbation theory, at 500 eV and Γ. They were interpolated to 4×4×4 wavevectors, with the long-ranged forces of the Born charges. A mode's diffusivity sums its couplings to the others by the heat flux, and we gave that sum's delta function a Gaussian's standard deviation of 1.7 meV, which is four spacings of the lower half of the modes. The modes have Bose–Einstein statistics, and the structure is frozen at every temperature. Anharmonicity, the long free paths of sound waves, any electrons' heat and a film's interfaces are left out.", "known_error": "It usually reads low, and it failed its check on films. For about 55 bulk oxide glasses at room temperature, it gave a median 0.8 of the measured value, and 0.65 to 1.1 for eight in ten. About a quarter of those were measured as diffusivities, which we multiplied by our own heat capacities. For 19 oxide and nitride films the median was 0.8 too, but that range was 0.5 to 1.6, and it predicted the changes between one laboratory's films no better than assuming none. In–Zn and In–Ga–Zn oxides read 0.45 to 0.75, and no oxide of Hf or Zr could be checked. Other temperatures are nearly unchecked, and the cold values can be much lower still, as Si₃N₄'s was at 100 K.", "at_300_k_w_per_m_k": 0.853, "along_x_y_and_z_at_300_k_w_per_m_k": [0.846, 0.806, 0.907], "by_temperature_w_per_m_k": {"100 K": 0.409, "150 K": 0.579, "200 K": 0.7, "250 K": 0.787, "300 K": 0.853, "400 K": 0.944, "500 K": 1.0, "600 K": 1.04}}, "dielectric_response": {"method": "Perturbation theory in r²SCAN+rVV10 by our DFT code, on a shifted 2×2×2 mesh, with the ions' part from the harmonic modes at Γ. One soft mode can dominate that part in a cell.", "known_error": "These weren't themselves checked against measurements. In 356 oxide cells both constants were a median 2% above those of a method in VASP, whose static constant erred by about 25% against measured oxides. That one was 1.6 to 1.8 times too high for five of nine films with much La or Zr, and only 0.4 to 0.6 of the four highest measured constants, those of Nb₂O₅, SrTa₂O₆, LaLuO₃ and a bismuth borate.", "electronic_dielectric_constant": 2.51, "static_dielectric_constant": 5.99, "mean_born_charges_e": {"Al": 2.82, "B": 2.17, "Mg": 2.06, "O": -1.63, "Si": 3.25}}, "run_times": ["r²SCAN+rVV10 relaxation, perturbation theory with a field and Allen–Feldman sums in our DFT code (102 atoms): 318 s on 16 vCPUs (AMD EPYC)."]}